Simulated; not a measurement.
{"formula": "Ca2Ir2ZnAl3", "space_group": "Cm", "property": "optical response and colour of a metal", "method": {"name": "r²SCAN", "program": "dft", "known_error": "In our tests on 21 metals, its reflectance near 633 nm missed the measured one by 4 percentage points in the median, but by 19 to 28 in copper, TiN and AuAl₂, and in an earlier test by 38 in VN."}, "notes": ["The spectrum is that of independent particles, without local fields or spin–orbit coupling. The free electrons' damping isn't calculated, but taken as 0.1 eV. The transitions between bands are smeared by 0.1 eV, and their lifetimes, which would smooth peaks and dips, are left out.", "A reflectance is a flat surface's at normal incidence, and the colour is that of its mirror reflection in daylight. They and ε are means over polarisations. The film is free-standing and has that mean ε, and the sunlight is AM1.5G. The sphere is far smaller than the wavelength, and a value for a range is a mean over photon energy.", "The lowest plasmon is taken as the first energy at which ε₁ rises through zero with an ε₂ under 2, or under 5 if that zero is sharp. The strongest peak of energy loss can lie far higher. Over 8 eV ε₁ often grazes zero, so the plasmon can be many eV wide, and another zero could have counted. Its energy hasn't been tested against measurement."], "values": {"unscreened_plasma_energy_of_free_electrons_eV": 4.36, "least_unscreened_plasma_energy_over_polarisations_eV": 1.82, "polarisation_of_plasmon_and_onset": "in the direction in which the crystal conducts best", "lowest_plasmon_eV": 14.69, "interband_onset_eV": null, "reflectance_percent": {"450 nm": 46, "550 nm": 53, "633 nm": 58, "650 nm": 58}, "permittivity_at_633_nm": {"ε1": -7.5, "ε2": 14}, "interband_ε2": {"0.5 eV": 63, "0.75 eV": 39, "1 eV": 26, "1.25 eV": 21, "1.5 eV": 19, "2 eV": 13, "3 eV": 9.4, "5 eV": 4.3}, "plasmonic_quality_−ε1/ε2_at_633_nm": 0.52, "colour_CIELAB": {"L*": 78, "a*": 3, "b*": 7, "C*": 8}, "sunlight_absorbed_by_an_opaque_piece_percent": 40, "daylight_through_a_10_nm_film_percent": 38, "width_of_hyperbolic_range_eV": 0.0, "absorption_of_a_small_sphere_in_water_um2_per_um3": {"400 to 700 nm": 22, "700 to 1350 nm": 6.1}, "mean_interband_ε2_from_800_to_2500_nm": 31}, "structure": {"cell": {"a": 10.654, "b": 4.138, "c": 7.226, "beta": 90.29}, "sites": [["Ca", "2a", 0, 0, 0], ["Ca", "2a", 0.111, 0, 0.4975], ["Ir", "2a", 0.2718, 0, -0.0005], ["Ir", "2a", 0.8341, 0, 0.5094], ["Zn", "2a", 0.3905, 0, 0.3099], ["Al", "2a", 0.3825, 0, 0.69], ["Al", "2a", 0.724, 0, 0.8124], ["Al", "2a", 0.7344, 0, 0.1932]], "relaxed_in": "r²SCAN", "starting_structure": "a calculated one from the Open Quantum Materials Database"}, "ground_state": {"method": "r²SCAN", "program": "dft", "energy_above_hull_meV_per_atom": 57, "magnetic_order": "none"}, "notes_on_the_results": {"notes": ["The free electrons' plasma energy is 4.36 eV (5.4 along b, 5.0 along c and 1.8 along a). The plasmon is given for light polarised in the direction in which the crystal conducts best. That polarisation's ε₁ first rises through zero at 4.77 eV, but with an ε₂ of 3.4 that is too damped to count as a plasmon. With such a loss a zero counts only if its width is under a fifth of its energy, and this one's width is 1.46 eV. The lowest zero that is sharp, or has little loss, is the plasmon at 14.69 eV.", "For light polarised in the direction in which the crystal conducts best, the ε₂ of the transitions between bands is already over 1 at 0.3 eV, the lowest energy that is looked at, so no onset is given. A clear window, in which it stays under 1 just above the plasmon, is looked for only where the plasmon lies under 5 eV.", "At 633 nm, by axis, ε is −13 + 22i along b, −10 + 12i nearly perpendicular to the ab plane and 0.75 + 9.5i at 4° from a. Depending on the polarisation, the reflectance runs from 40 to 68%, a contrast of 28 points.", "Between 0.5 and 5 eV, a small sphere of it in water absorbs with its most prominent peak at 4.54 eV, where its cross-section for each volume is 89 μm² per μm³ and ε is −1.4 + 3.5i for the polarisation that absorbs most. The sphere's plasmon needs ε₁ near −3.5 and a small ε₂.", "From 4.75 eV to 7.26 eV, ε₁ is negative for one polarisation and positive for another, and that is the widest of several such stretches. But to count as hyperbolic it has to be larger in size than ε₂ in both, and no such range is 0.05 eV wide. Within that stretch it comes nearest at 5.00 eV, where ε is −1.6 + 4.4i perpendicular to the ab plane and 1.6 + 4.4i along a."]}, "run_times": {"this_property": ["r²SCAN single point with independent-particle optics (8 atoms, 384 k-points, 107 bands, k·p interpolation between the k-points): 2.9 min on 4 vCPUs (AMD EPYC)."]}}